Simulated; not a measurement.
{"formula": "Ca3Te2Se", "space_group": "Immm", "property": "effective masses", "method": {"name": "r²SCAN+rVV10 without spin–orbit coupling or phonons, as the bare bands' conductivity masses, averaged over each edge's carriers at 300 K", "program": "The DFT code and BoltzTraP2 26.3.1", "known_error": "In our tests against HSE06 with spin–orbit coupling, r²SCAN's mean masses were 8% off for the electrons of 12 semiconductors and 13% off for the holes of nine, which were mostly too light."}, "notes": ["A carrier's mass is the harmonic mean over directions.", "The distance to the next band is the least at one k-point, among the states within 0.1 eV of the edge.", "Spin–orbit coupling on its heavy atoms can change the masses markedly.", "Coordinates of k are in the reciprocal axes of the conventional cell.", "The remaining notes are on the crystal's structure and ground state.", "The gap in r²SCAN+rVV10 is typically 20 to 30% too narrow, by our tests.", "With spin–orbit coupling a gap in r²SCAN+rVV10 is usually too narrow, so it needn't be nearer the real one than the gap without."], "structure": {"cell": {"a": 4.372, "b": 6.224, "c": 13.181}, "sites": [["Ca", "2a", 0, 0, 0], ["Ca", "4i", 0, 0, 0.345], ["Te", "4j", 0.5, 0, 0.1692], ["Se", "2d", 0.5, 0, 0.5]], "relaxed_in": "r²SCAN+rVV10", "starting_structure": "a calculated one from the Alexandria database"}, "values": {"electron_mass_mₑ": 0.38, "electron_masses_by_direction_mₑ": {"along b": 0.34, "along a": 0.4, "along c": 0.42}, "electron_density_of_states_mass_mₑ": 0.9, "effective_density_of_conduction_states_at_300_K_per_cm3": 2.2e+19, "conduction_bottom_at": "zone-boundary point k = (0.5, 0, 0.5)", "distance_to_the_next_conduction_band_eV": 0.48, "hole_mass_mₑ": 0.46, "hole_masses_by_direction_mₑ": {"along a": 0.24, "along c": 0.76, "along b": 0.89}, "hole_density_of_states_mass_mₑ": 0.51, "effective_density_of_valence_states_at_300_K_per_cm3": 9.1e+18, "valence_top_at": "Γ", "distance_to_the_next_valence_band_eV": 0.09}, "ground_state": {"method": "r²SCAN+rVV10", "program": "dft", "energy_above_hull_meV_per_atom": 23, "magnetic_order": "none"}, "run_times": {"this_property": ["r²SCAN+rVV10 single point with band energies (6 atoms, 48 k-points, bands at 65 k-points): 10 s on 4 vCPUs (AMD EPYC).", "r²SCAN+rVV10 single point with band energies, 5 runs (6 atoms, 48 k-points): from 10 s (bands at 256 k-points) to 13 s (bands at 320 k-points) on 16 vCPUs (AMD EPYC), summing to 56 s.", "BoltzTraP2, band interpolation and Boltzmann transport (6 atoms, 5 bands, 735 irreducible k-points): 25 s on 4 vCPUs (AMD EPYC).", "Together these used 17 vCPU-minutes."]}}